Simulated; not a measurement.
{"formula": "Al2GeS4", "space_group": "C2/m", "property": "effective masses", "method": {"name": "r²SCAN without spin–orbit coupling or phonons, as the bare bands' conductivity masses, averaged over each edge's carriers at 300 K", "program": "The DFT code and BoltzTraP2 26.3.1", "known_error": "In our tests against HSE06 with spin–orbit coupling, r²SCAN's mean masses were 8% off for the electrons of 12 semiconductors and 13% off for the holes of nine, which were mostly too light."}, "notes": ["A carrier's mass is the harmonic mean over directions.", "The distance to the next band is the least at one k-point, among the states within 0.1 eV of the edge.", "Coordinates of k are in the reciprocal axes of the conventional cell."], "values": {"electron_mass_mₑ": 0.25, "electron_masses_by_direction_mₑ": {"at 2° from a": 0.13, "along b": 0.32, "at 2° from the normal to the ab plane": 0.77}, "electron_density_of_states_mass_mₑ": 0.61, "effective_density_of_conduction_states_at_300_K_per_cm3": 1.2e+19, "conduction_bottom_at": "zone-boundary point k = (0.5, 0.5, −0.5)", "distance_to_the_next_conduction_band_eV": 1.22, "hole_mass_mₑ": 0.28, "hole_masses_by_direction_mₑ": {"at 10° from a": 0.18, "along b": 0.22, "at 10° from the normal to the ab plane": 1.4}, "hole_density_of_states_mass_mₑ": 0.35, "effective_density_of_valence_states_at_300_K_per_cm3": 5.3e+18, "valence_top_at": "zone-boundary point k = (1, 0, 0)", "distance_to_the_next_valence_band_eV": 1.63}, "structure": {"cell": {"a": 13.606, "b": 3.571, "c": 6.025, "beta": 113.6}, "sites": [["Al", "4i", 0.264, 0, 0.2808], ["Ge", "2a", 0, 0, 0], ["S", "4i", 0.1384, 0, 0.4698], ["S", "4i", 0.3516, 0, 0.008]], "relaxed_in": "r²SCAN", "starting_structure": "a calculated one from the Alexandria database"}, "ground_state": {"method": "r²SCAN", "program": "dft", "energy_above_hull_meV_per_atom": 96, "magnetic_order": "none"}, "notes_on_the_results": {"notes": ["The remaining notes are on the crystal's structure and ground state.", "At its size, the gap in r²SCAN is typically 20 to 40% too narrow, by our tests, and can be under half the real one."]}, "run_times": {"this_property": ["r²SCAN single point with band energies (7 atoms, 200 k-points, bands at 112 k-points): 6 s on 4 vCPUs (AMD EPYC).", "r²SCAN single point with band energies, 4 runs (7 atoms, 200 k-points): from 6 s (bands at 305 k-points) to 8 s (bands at 320 k-points) on 16 vCPUs (Intel Xeon), summing to 29 s.", "BoltzTraP2, band interpolation and Boltzmann transport (7 atoms, 2 bands, 640 irreducible k-points): 8 s on 4 vCPUs (AMD EPYC).", "Together these used 8.7 vCPU-minutes."]}}